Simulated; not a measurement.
{"formula": "YMgScS4", "space_group": "Imma", "property": "orbital make-up of the electronic states", "method": {"name": "r²SCAN, with Löwdin's projections of the states", "program": "our DFT code", "known_error": "In our tests on 61 crystals, our DFT code and VASP agreed within 0.05 eV on a centre and 1 point on a share nine times in ten, but another choice of orbitals often changes a share by 10 to 60% of itself, and typically moves a centre by 0.1 eV, or by 0.3 for an early metal's d and 0.7 for a metal's p."}, "notes": ["Our DFT code projects the states on free atoms' orbitals, made orthogonal by Löwdin's method, and our own script averages over energy, so counts and shares are approximate.", "A shell's centre is the mean energy of the middle 80% of its filled states, over all its element's atoms, and its marks are the means around their 10% and 90% points. Its count includes its share of the bonds, so a formally empty shell has one too.", "Energies are from the valence-band top, and states are counted down to −17 eV. A shell may have gaps between its marks, so its centre is a mean and needn't be a level. Weight in a distant band can pull a mark far out, and the centre too.", "The shares of the highest filled and the lowest empty state are means over any states that are degenerate with them. Those within 0.3 eV can differ, since a flatter band nearby can outweigh that state.", "The rest of the states lies in shells that aren't named, such as most elements' outer s, or in no orbital, as between the atoms. Most metals' empty p shells aren't projected on, so their neighbours' counts and shares take in part of that weight.", "The d shells of Y and Sc are wide enough to take in part of the neighbours' states, so their weight in the filled states can be too high.", "The remaining notes are on the crystal's structure and ground state.", "The gap in r²SCAN is typically 20 to 30% too narrow, by our tests."], "structure": {"cell": {"a": 7.642, "b": 7.774, "c": 10.908}, "sites": [["Y", "4a", 0, 0, 0], ["Mg", "4e", 0, 0.25, 0.6256], ["Sc", "4c", 0.25, 0.25, 0.25], ["S", "8h", 0, 0.0197, 0.2496], ["S", "8i", 0.246, 0.25, 0.0124]], "relaxed_in": "r²SCAN", "starting_structure": "a calculated one from the Alexandria database"}, "values": {"filled_shells": {"Y 4d": {"electrons_per_atom": 1.8, "centre_eV": null, "lower_mark_eV": null, "upper_mark_eV": -1.1}, "Sc 3d": {"electrons_per_atom": 1.5, "centre_eV": null, "lower_mark_eV": null, "upper_mark_eV": -1.1}, "S 3p": {"electrons_per_atom": 5.0, "centre_eV": -1.8, "lower_mark_eV": -3.2, "upper_mark_eV": -0.6}}, "shares_within_0.3_eV_of_the_valence_band_top_percent": {"S 3p": 95, "Y 4d": 2, "Sc 3d": 1, "the rest": 2}, "shares_within_0.3_eV_of_the_conduction_band_bottom_percent": {"Sc 3d": 54, "Y 4d": 21, "S 3p": 6, "the rest": 19}, "shares_of_the_highest_filled_state_percent": {"S 3p": 99, "the rest": 1}, "shares_of_the_lowest_empty_state_percent": {"Sc 3d": 49, "Y 4d": 22, "S 3p": 3, "the rest": 26}}, "ground_state": {"method": "r²SCAN", "program": "our DFT code", "energy_above_hull_meV_per_atom": 16, "magnetic_order": "none"}, "notes_on_the_results": {"notes": ["Part of Y 4d lies far down, among the s bands, which pull its lower mark down to −11.5 eV, and can pull its centre too, which comes out at −3.24 eV, so neither is given as a value.", "Part of Sc 3d lies far down, among the s bands, which pull its lower mark down to −8.6 eV, and can pull its centre too, which comes out at −2.32 eV, so neither is given as a value."]}, "run_times": {"this_property": ["Our DFT code, r²SCAN single point with density of states (14 atoms, 5×5×5 k-mesh, 10×10×10 k-mesh for the density of states): 29 s on 16 vCPUs (AMD EPYC)."]}}